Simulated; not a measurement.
{"step": "Ru(CH2CHCHCH2)(PhEt)* → Ru(cyclo[C(CHCH3)CHCHCHCHCH])(CH2CHCHCH2)* + H*", "covered_by": "PhEt*, 1 in the cell, or 0.6 a nm²", "abbreviations": {"PhEt": "ethylbenzene, C8H10"}, "face": "Ru(0001)", "about": "Part of a network of reactions for the thermal atomic layer deposition of Ru on itself. The slab was cut from the crystal at rev-vdW-DF2's lattice (a = 2.711, c = 4.276 Å), and is 6.4 Å thick, with its lowest 50% of atoms held. In rev-vdW-DF2's tests of this slab with Cl, CO and an adatom, a finer k-mesh than the energies' moved an energy of adsorption by up to 0.01 eV (0.5%), a wider cell (where the site was the same) by 0.01 eV (0.6%), and more held layers by 0.07 eV (3.3%), where the percentages are of those energies' mean size.", "method": "Plane-wave PAW DFT in our DFT code. rev-vdW-DF2 made the structures and vibrations, from starts that learned potentials proposed, and r²SCAN+rVV10, optB88-vdW and RPBE are single points on those structures. optB88-vdW is close kin to rev-vdW-DF2, so their agreement shows little. RPBE has no dispersion, so it binds large fragments too weakly, to the slab and to each other. A star marks what is adsorbed. Energies are electronic, with no zero-point energy unless they say so. PET-MAD ran with D3 dispersion. The slab is Ru100, with its lowest 50 atoms held, in a cell of 1.59 nm² by 25 Å, with a dipole correction. Its k-mesh is 2×2 shifted for structures and 3×3 shifted for energies, which are extrapolated from a Gaussian smearing of 0.2 eV. Each energy had a search for lower electronic states. rev-vdW-DF2's also tested for a magnet, and the other methods have spin only where it found one. In a bond or a structure the slab's atoms are marked (s) and the layer's (l), and z is from the slab's highest atom under the layer alone. Atoms count as bonded within 1.22 times the sum of their covalent radii plus 0.1 Å, and hollows of different stacking aren't told apart. Wavenumbers are with the slab held still, so by the reduced mass the stretch of a bond to one of its atoms is too low, by up to about half where that atom is much the lighter. The layer is held still too, so the stretch of a heavy atom's bond to one of its light atoms can be several times too low. The layer's copies are spectators, and whatever the equation names is added to them. Every structure has that same count, which stay whole on the slab but are arranged anew, and its energy is taken against the layer alone, as its own search arranged it, which needn't be the lowest way. What is added can squeeze the spectators into the rest of a small cell, which can cost more than on a wide face at this coverage. Only a metal atom that is added, bare or in a complex, may bond to spectators, and not if one of its ligands is their like. Any other bond to one counts as another species, and so as another step. Whether such a layer would form, or last at a process's temperature, isn't tested here. Each reactant and product is at its lowest found, in a cell of its own with the whole layer. But Ru(CH2CHCHCH2)(PhEt)* was sought by landing the free molecule, so a lower form may lie behind a barrier. A path may pass through such a form, and the values still count from the given one.", "the_layer_alone_in_rev-vdW-DF2": {"copies_by_their_bonds": {"C to 1 Ru (×5)": 1}}, "search": "The learned potential PET-MAD began 18 scans and 40 guesses with the bonds half made, tried tops in 64 further arrangements of the spectators, and refined the lowest. A further search put DFT's top on the clean face among the spectators. Another search began from a low pose of Ru(CH2CHCHCH2)(PhEt)* that DFT had relaxed, and DFT also tried pulling that apart. DFT tried only the lowest few paths, and a lower one may exist. Moves between sites, of the spectators too, are taken to be faster than the step.", "known_errors": ["Against 15 barriers of small molecules on Ru, Rh, Ir and NiAl, derived from measurements (three are those of functionals that match molecular beams, one of them RPBE), the mean absolute error was 0.41 eV (46% of the mean size) in rev-vdW-DF2, 0.50 (55%) in r²SCAN+rVV10, 0.35 (39%) in optB88-vdW and 0.16 (18%) in RPBE. On average rev-vdW-DF2 put the 7 from the gas 0.56 eV (77%) too low, the 5 splittings on the surface 0.29 eV (31%) too low and the 3 recombinations 0.28 eV (22%) too high. In rev-vdW-DF2, 29 differences between them of over 0.2 eV (0.87 on average) were 58% off, and 86% had the right sign. So rev-vdW-DF2 missed our pass mark (0.2 eV and 25%, with differences under 50% off and 85% right in sign). RPBE met it. Trends between faces are barely tested. No measured case had a halogen, a precursor or a large ligand, or was on Mo or a silicide.", "In all 26 whole reactions that were checked against tabulated enthalpies (of metal halides, carbonyls and RuO₄), all four methods put the way from the gaseous precursor to the film too far uphill, by a mean 1.6 to 1.9 eV a molecule (47% to 57% of the mean size). Their spread doesn't show this error, and how it's shared among the steps is unknown.", "That check is of clean faces. Among spectators only two values were checked, water's binding among O on Ru and CO's barrier to burning among O on Rh (with 0.44 of a layer, against the measured 0.5), and the mean absolute error was 0.18 eV (20% of the mean size) in rev-vdW-DF2, 0.33 (37%) in r²SCAN+rVV10, 0.18 (21%) in optB88-vdW and 0.27 (30%) in RPBE. These are too few for a pass.", "A lower arrangement may exist. A fragment that is no step's reactant has seldom had such a start.", "Of 161 random states and tops on covered faces, a search twice as long from another seed found one lower by over 0.1 eV for 29 (18%), by 1.12 eV at most, and only a higher one for 25. It found one for 1 of the 2 that had none.", "In 14 random cases with no spin in the narrower cells, VASP's r²SCAN+rVV10 gave the saddles' heights over their two ends within 0.008 eV of this program's on average (1.0% of their mean size), and 0.04 eV at worst."], "outcome": "The top is a saddle that was converged on DFT's forces, with a negative curvature along its mode. DFT relaxations from its two sides gave the structures before and after it. Those could stop at 0.05 eV/Å, so either may be a shelf and no true minimum.", "top_above_the_reactants_eV": {"covered": {"r²SCAN+rVV10": 0.48, "optB88-vdW": 0.72, "RPBE": 1.14}, "clean": {"rev-vdW-DF2": 0.6, "optB88-vdW": 0.67, "RPBE": 0.89}}, "top_above_the_free_molecule_eV": {"covered": {"r²SCAN+rVV10": -3.03, "optB88-vdW": -2.39, "RPBE": 0.85, "signs": "differ, but only by RPBE's"}, "clean": {"rev-vdW-DF2": -2.93, "r²SCAN+rVV10": -3.45, "optB88-vdW": -2.74, "RPBE": 0.15}}, "rise_of_the_top_from_the_clean_face_eV": {"r²SCAN+rVV10": 0.42, "optB88-vdW": 0.36, "RPBE": 0.7, "signs": "agree"}, "entrance": "PET-MAD pressed the molecule through the layer onto the slab and lifted it off in several ways, and DFT relaxed only the highest point of the lowest one or two, with the height of its centre held and springs that keep its bonds from stretching far, which can raise it. A point whose layer then moved by over 0.8 Å is passed over, so the easiest way in may be lower. It lay 6.4 Å from the slab, and at -0.11 eV against the free molecule in rev-vdW-DF2. So no clear barrier over the gas was seen, but the potential may hide one further in. The layer moved by up to 0.3 Å in that relaxation, so a point further in may lie higher.", "rates": {"about": "By transition-state theory, at kT/h over the highest in free energy of the top and the two sides, with no tunnelling, diffusion or count of equivalent paths. Where two fragments meet, a constant is per site, and is to be multiplied by both coverages. The adsorbate's atoms vibrate harmonically on a rigid slab, with imaginary modes and those under 50 cm⁻¹ raised to that, which understates the entropy of what is loosely bound. They leave out the layer's own vibrations and the entropy of its arrangements. The products apart have no energy here, so no rise to them is counted.", "°C": [200, 300, 400], "forward": {"rev-vdW-DF2_zero_point_change_to_the_top_eV": -0.14, "rev-vdW-DF2_prefactor_over_the_top_at_300_°C_per_s": "1.3e+12", "log10_rate_constant_per_s": {"rev-vdW-DF2": [7.6, 8.4, 9.0], "r²SCAN+rVV10": [8.4, 9.1, 9.6], "optB88-vdW": [5.9, 7.0, 7.8], "RPBE": [1.4, 3.3, 4.6], "range": [7.0, 5.8, 5.0], "range_without_RPBE": [2.5, 2.1, 1.8]}}, "from_the_gas": {"about": "Of an ideal gas that is trapped at every collision, and then either leaves or takes this step, on 15 sites a nm². It assumes a free way to where the path begins, which may be a ready hole in the layer, so the real chance may be orders of magnitude lower.", "collisions_per_site_and_s_at_10_Pa": [5000.0, 4500.0, 4200.0], "log10_chance_per_collision_if_the_way_in_is_free": {"rev-vdW-DF2": [0.0, 0.0, 0.0], "r²SCAN+rVV10": [0.0, 0.0, 0.0], "optB88-vdW": [0.0, 0.0, 0.0], "RPBE": [-12.8, -11.5, -10.5], "range": [12.8, 11.5, 10.5], "range_without_RPBE": [0.0, 0.0, 0.0]}}}, "in_rev-vdW-DF2": {"apart": {"Ru(CH2CHCHCH2)(PhEt)*": "Ru to 3 Ru; C to 1 Ru (×6)"}, "along_the_path": {"before": {"eV_against_the_top_on_the_structures_mesh": -0.15, "parting_C16–H18_Å": 1.16, "bonded": "Ru to 4 Ru; H to 1 Ru; C to 1 Ru (×3); C to 3 Ru"}, "top": {"eV_against_the_top_on_the_structures_mesh": 0.0, "parting_C16–H18_Å": 1.45, "bonded": "Ru to 3 Ru; C to 1 Ru (×4); H to 1 Ru; C to 2 Ru"}, "after": {"eV_against_the_top_on_the_structures_mesh": -0.64, "parting_C16–H18_Å": 2.4, "bonded": "Ru to 4 Ru; C to 1 Ru (×4); H to 3 Ru; C to 3 Ru"}}, "at_the_top": {"bonds_to_the_slab_Å": {"Ru1–Ru(s)": [2.38, 2.63, 2.95], "C16–Ru(s)": [2.33], "H18–Ru(s)": [1.69], "C20–Ru(s)": [2.1], "C22–Ru(s)": [2.36, 2.46], "C24–Ru(s)": [2.31], "C28–Ru(s)": [2.19]}, "own_bonds_Å": {"Ru1–C2": 2.29, "Ru1–C5": 2.23, "C2–C5": 1.41, "Ru1–C7": 2.17, "C5–C7": 1.43, "Ru1–C9": 2.25, "C7–C9": 1.43, "C12–C16": 1.52, "C16–C19": 1.49, "C19–C20": 1.45, "C20–C22": 1.47, "Ru1–C24": 2.43, "C22–C24": 1.47, "Ru1–C26": 2.15, "C24–C26": 1.46, "C19–C28": 1.47, "C26–C28": 1.5}, "bader_charge_e": -0.62, "bader_charges_e": {"Ru1": 0.43, "C2": -0.14, "C5": -0.09, "C7": -0.1, "C9": -0.17, "C12": 0.03, "C16": -0.08, "C19": -0.08, "C20": -0.12, "C22": -0.17, "C24": -0.16, "C26": -0.09, "C28": -0.12}, "work_function_eV": {"the_layer_alone": 4.48, "with_it": 3.76}, "wavenumbers_cm-1": "829i 57 62 82 90 99 121 128 152 164 179 234 256 259 276 284 291 334 344 376 401 419 464 480 498 554 558 573 611 632 704 706 725 770 791 806 825 839 858 868 890 895 912 928 944 966 991 1016 1028 1041 1045 1072 1113 1123 1149 1158 1201 1222 1236 1274 1284 1328 1347 1350 1355 1369 1416 1418 1427 1431 1461 1821 2748 2900 2945 2950 2963 2965 2995 2996 3016 3030 3042 3052 3053 3066 3094", "to_the_nearest_spectators_Å": ["H17–H(l) 2.31"]}}, "doubts": ["Some of these results are doubtful; see the notes after them."], "notes_on_the_results": {"doubts": ["Ru(CH2CHCHCH2)(PhEt)* is 0.33 eV higher in rev-vdW-DF2 in the lowest pose found with no bond past the usual limit.", "Ru(CH2CHCHCH2)(PhEt)* on the clean face is 0.16 eV higher in rev-vdW-DF2 in the lowest pose found with no bond past the usual limit."]}, "run_times": ["a search for a fragment's layers with the learned potential PET-MAD (208 atoms): 3,954 s on 16 vCPUs (AMD EPYC).", "anneals by molecular dynamics, and relaxations with a learned potential, and not DFT (118 atoms): 92 s on one shared H100.", "relaxations with a learned potential, and not DFT (118 atoms): 2 s on one shared H100.", "rev-vdW-DF2 relaxation of a slab in our DFT code, 5 runs (118 atoms): 200 to 298 s each on 16 vCPUs (AMD EPYC).", "rev-vdW-DF2 single point on a slab in our DFT code, with a search for lower electronic states, 2 runs (118 atoms): 70 to 872 s each on 16 vCPUs (AMD EPYC, Intel Xeon).", "a search for a fragment's poses with the learned potential PET-MAD (129 atoms): 1,349 s on 16 vCPUs (AMD EPYC).", "a search for a step's saddles with the learned potential PET-MAD, 4 runs (129 to 147 atoms): 643 to 2,121 s each on 16 vCPUs (AMD EPYC, Intel Xeon).", "a search for a fragment's poses among spectators with the learned potential PET-MAD (147 atoms): 1,847 s on 16 vCPUs (AMD EPYC).", "rev-vdW-DF2 search for a saddle and its ends in our DFT code, with the learned potential PET-MAD choosing the steps, 5 runs (147 atoms): 1,165 to 13,042 s each on 16 vCPUs (Intel Xeon).", "r²SCAN+rVV10 single point on a slab in our DFT code, with a search for lower electronic states, 2 runs (118 to 147 atoms): 305 to 441 s each on 16 vCPUs (AMD EPYC).", "optB88-vdW single point on a slab in our DFT code, with a search for lower electronic states, 2 runs (118 to 147 atoms): 111 to 178 s each on 16 vCPUs (AMD EPYC, Intel Xeon).", "RPBE single point on a slab in our DFT code, with a search for lower electronic states, 2 runs (118 to 147 atoms): 70 to 157 s each on 16 vCPUs (AMD EPYC, Intel Xeon).", "a run of our DFT code that needed more memory (147 atoms): 1,008 s on 16 vCPUs (Intel Xeon).", "rev-vdW-DF2 single point on a slab in our DFT code, with a search for lower electronic states (147 atoms): 738 s on 32 vCPUs (AMD EPYC).", "rev-vdW-DF2 force constants of an adsorbate by finite differences in our DFT code, 5 runs (147 atoms): 1,102 to 2,032 s each on 16 vCPUs (Intel Xeon)."]}